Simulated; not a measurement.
{"formula": "Mg(IO3)2", "space_group": "P2_1", "property": "Pockels effect", "method": {"name": "r²SCAN perturbation theory for χ⁽²⁾, the Raman tensors, the Born charges and the vibrations at Γ, in a clamped cell at 0 K and at low optical frequency", "program": "The DFT code, with our own scripts for combining those by Veithen, Gonze and Ghosez's formula", "known_error": "In our tests on ten bulk crystals with gaps over 1.5 eV in r²SCAN, a main entry was typically 16% from the measured one and 0.6 to 1.3 times it, but three or four times off against films of AlN and GaN, and other entries were rougher."}, "notes": ["r is in Voigt's notation, with x, y and z along a, b and c. Symmetry gives the entries that aren't listed, and all change sign in the inverted crystal.", "Each largest value is over all polarisations of the light and directions of the field. The field's sense, which isn't given, is the one that makes r positive, and its parts' signs follow that.", "A field E changes the refractive index n by −n³rE/2.", "The electrons' and the ions' parts are given for the six largest entries only.", "The values leave out spin–orbit coupling.", "The remaining notes are on the crystal's structure and ground state.", "The gap in r²SCAN is typically 20 to 30% too narrow, by our tests."], "caution": "The crystal's structure or ground state is in some doubt; see the notes after the results.", "structure": {"cell": {"a": 5.506, "b": 5.161, "c": 9.457, "beta": 90.33}, "sites": [["Mg", "2a", 0.2325, 0, 0.2455], ["I", "2a", 0.2622, 0.5734, 0.5669], ["I", "2a", 0.2697, 0.0924, 0.8994], ["O", "2a", 0.0127, 0.2331, 0.3731], ["O", "2a", 0.089, 0.2875, 0.7786], ["O", "2a", 0.1567, 0.2143, 0.0662], ["O", "2a", 0.3322, 0.7843, 0.4195], ["O", "2a", 0.4494, 0.7764, 0.1073], ["O", "2a", 0.4712, 0.7216, 0.6925]], "relaxed_in": "r²SCAN", "starting_structure": "a calculated one from the Materials Project"}, "values": {"largest_r_pm_per_V": 9.4, "largest_n3r_pm_per_V": 57.7, "largest_n3r_over_the_permittivity_along_the_field_pm_per_V": 9.31, "of_the_largest_r": {"light_polarised": "at θ = 55° from z and φ = 81° from x", "field": "at θ = 52° from z and φ = 87° from x", "electrons_part_pm_per_V": 3.48, "ions_part_pm_per_V": 5.92, "clamped_permittivity_along_the_field": 6.31, "vibrations_that_give_most": [{"frequency_cm-1": 330, "part_pm_per_V": 1.19, "kinetic_energy": "87% on O and 12% on I"}, {"frequency_cm-1": 800, "part_pm_per_V": 0.92, "kinetic_energy": "94% on O"}, {"frequency_cm-1": 430, "part_pm_per_V": 0.81, "kinetic_energy": "81% on O and 12% on Mg"}]}, "of_the_largest_n3r_over_the_permittivity": {"light_polarised": "at θ = 51° from z and φ = 82° from x", "field": "at θ = 63° from z and φ = 89° from x", "refractive_index": 1.831, "r_pm_per_V": 9.16, "electrons_part_pm_per_V": 3.37, "ions_part_pm_per_V": 5.78, "clamped_permittivity_along_the_field": 6.04, "vibrations_that_give_most": [{"frequency_cm-1": 330, "part_pm_per_V": 1.33, "kinetic_energy": "87% on O and 12% on I"}, {"frequency_cm-1": 800, "part_pm_per_V": 1.04, "kinetic_energy": "94% on O"}]}, "r_pm_per_V": {"r22": 8.44, "r43": 5.89, "r32": 5.64, "r61": 5.16, "r12": 4.84, "r63": 1.16, "r41": -0.76, "r52": 0.01}, "electrons_parts_pm_per_V": {"r22": 2.8, "r43": 2.49, "r32": 2.22, "r61": 2.33, "r12": 2.1, "r63": -0.01}, "ions_parts_pm_per_V": {"r22": 5.64, "r43": 3.41, "r32": 3.42, "r61": 2.84, "r12": 2.75, "r63": 1.17}, "refractive_indices_for_light_polarised": {"along b": 1.789, "at θ = 69° from z and φ = 180° from x": 1.883, "at θ = 21° from z and φ = 0° from x": 1.897}}, "ground_state": {"method": "r²SCAN", "program": "dft", "energy_above_hull_meV_per_atom": 0, "magnetic_order": "none"}, "notes_on_the_results": {"notes": ["The electrons' response keeps r²SCAN's own gap, which is about 4.1 eV on its k-mesh, though a mesh can miss the band edges. The cell is clamped, as above its acoustic resonances, so the part that a piezoelectric strain adds is left out.", "The product n³r is largest for about the same light and field as r.", "The remaining notes are on the crystal's structure and ground state.", "Only estimates put some other structures of this formula higher, so one may still be lower. They rest on stored DFT results in the DFT code's r²SCAN+rVV10, shifted by a fit to the scale of the DFT code's r²SCAN. Only the shift depends on structures that a learned potential relaxed."]}, "run_times": {"this_property": ["r²SCAN DFPT Raman tensors and χ⁽²⁾ with their ground state (18 atoms, 18 k-points, 48-point k-mesh for the density and further k-points of its own for the field's response): 61 s on 16 vCPUs (AMD EPYC).", "r²SCAN DFPT Γ-point phonons, permittivity and Born charges with their ground state (18 atoms, 36 k-points, further k-points of its own for the field's response): 46 s on 16 vCPUs (AMD EPYC).", "Together these used 29 vCPU-minutes."]}}